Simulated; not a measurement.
{"formula": "SrSiH", "space_group": "R-3m", "property": "relaxed structure and formation energy", "method": {"name": "r²SCAN", "program": "dft", "known_error": "On compounds other than oxides and halides in our tests, it missed measured formation enthalpies by 0.06 eV per atom and volumes by 1.6% on average. Its competing phases and elements may have used any of our builds. Put on one zero, their energies agreed within 0.13 meV per atom in nine of ten, but about one magnetic run in fifty ended in another state."}, "notes": ["A learned potential took the relaxation's first steps, and DFT finished it. No distortion of lower symmetry was looked for, except any that an order of spins or orbitals brings, so the crystal may be unstable against one.", "The hull is built from a list of measured and predicted phases of these elements, in the same method. Most of those were relaxed by a learned potential and then loosely by DFT, which in a few left the potential's cell as it was.", "The states at the Fermi level are averaged over about 0.1 eV.", "The formation energy leaves out zero-point energy, which matters with so much hydrogen.", "The formation energy is relative to fcc Sr (ferromagnetic in r²SCAN, unlike the real metal; the moments lower that metal by about 8 meV per Sr atom), diamond Si and H₂ molecules.", "Our list of phases has no other structure of this formula, so none was compared."], "values": {"formation_energy_eV_per_atom": -0.51, "energy_above_hull_meV_per_atom": 32, "cohesive_energy_eV_per_atom": 3.44, "band_gap_eV": 0.0, "states_at_fermi_level_per_eV_per_atom": 0.17, "unenhanced_sommerfeld_coefficient_mJ_per_K2_per_mol_of_atoms": 0.39, "density_g_per_cm3": 3.25, "volume_Å3_per_atom": 19.89, "magnetic_order": "none", "dimensions_of_bonding": 3, "is_polar": false, "nearest_neighbours_Å": {"Si–Si": 2.45, "Sr–H": 2.49}, "neighbours": {"Sr": "4 H (3 at 2.49 and 1 at 2.52 Å) and 3 Si at 3.18 Å [SrH₄, all to one side, with angles of 69 and 108°; 3 more Si at 3.75 Å]", "Si": "3 Si at 2.45 Å and 3 Sr at 3.18 Å [3 more Sr at 3.75 Å]", "H": "4 Sr (3 at 2.49 and 1 at 2.52 Å) [HSr₄ tetrahedron]"}, "lowest_mixture_of_other_formulas": [{"formula": "SrH2", "space_group": "Pnma", "share_of_atoms": 0.5, "formation_energy_eV_per_atom": -0.661, "structure_is_from": "the Materials Project"}, {"formula": "SrSi2", "space_group": "P4_132", "share_of_atoms": 0.5, "formation_energy_eV_per_atom": -0.424, "structure_is_from": "the Materials Project"}], "energy_above_that_mixture_meV_per_atom": 32}, "structure": {"cell": {"a": 4.021, "c": 25.579}, "sites": [["Sr", "6c", 0, 0, 0.0999], ["Si", "6c", 0, 0, 0.3485], ["H", "6c", 0, 0, 0.1983]], "relaxed_in": "r²SCAN", "before_relaxation": {"source": "a calculated one from the Alexandria database", "space_group": "R-3m", "cell": {"a": 4.035, "c": 25.314}, "sites": [["Sr", "6c", 0, 0, 0.0995], ["Si", "6c", 0, 0, 0.3473], ["H", "6c", 0, 0, 0.1988]]}}, "notes_on_the_results": {"notes": ["Through its 4 H, Sr shares edges with 3 Sr, and corners with 6 Sr (Sr–H–Sr 108°). That count leaves out Si.", "The relaxed crystal is itself among the listed phases, one from Alexandria.", "No moments survive from a start with parallel spins.", "Its electrons could fill whole bands, but these overlap the next by at least 0.82 eV."]}, "run_times": {"relaxation_and_ground_state": ["The learned potential PET-MAD, first guess at the structure, which DFT may not use (6 atoms): 12 s on 4 vCPUs (Intel Xeon).", "r²SCAN single point, 4 runs (6 atoms): from 6 s (100 k-points, spin-polarised) to 8 s (800 k-points) on 4 vCPUs, summing to 27 s.", "r²SCAN relaxation (6 atoms, 392 k-points, 6 steps): 8 s on 4 vCPUs (AMD EPYC 9R45).", "r²SCAN single point with band energies (6 atoms, 400 k-points, bands at 213 k-points): 18 s on 4 vCPUs (Intel Xeon Platinum 8259CL).", "Together these used 4.3 vCPU-minutes."]}}